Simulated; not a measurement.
{"formula": "Ti2Ru3As2", "space_group": "R3m", "property": "surface energy and band edges", "of": {"face": "(0 1 -1 2)", "terminations": ["Ru, with 2 Ti at 0.84 Å beneath it as cut", "As, with As at 0.08 Å and 2 Ru at 0.91 Å beneath it as cut"]}, "method": {"name": "r²SCAN on a slab, with HSE06 for the band edges that are marked so", "program": "dft", "known_error": "In our tests on ten faces, ionisation energies were on average 0.4 eV off in HSE06 and 0.8 in r²SCAN, and up to 1.1 and 1.7 too low (MgO), and seven faces' affinities 0.3 and 0.4 eV off on average, and up to 0.9 and 1.2; the surface energy is untested."}, "notes": ["The band edges given are the crystal's own.", "The surface stress is rough: in our test on one face of a metal, it went from 0.8 to 1.9 N/m with the mesh and the thickness.", "The slab's two sides differ, so its energy and stress are their means, and any pair of numbers is in the order of the terminations.", "The slab is bare and stoichiometric. A learned potential (PET-OMat) chose its cut and starting positions, from which r²SCAN relaxed it, with its middle held. A reconstruction may have been missed."], "caution": "Some of these results are doubtful; see the notes after them.", "values": {"mean_surface_energy_J_per_m2": 2.04, "ionisation_energy_eV": [3.94, 4.95], "electron_affinity_eV": [3.37, 4.38], "ionisation_energy_hse06_eV": [3.94, 5.13], "electron_affinity_hse06_eV": [3.05, 4.24], "work_function_eV": [4.1, 5.1], "mean_tensile_surface_stress_averaged_over_directions_N_per_m": 0.7, "outer_atoms_move_out_from_slab_middle_A": [{"Ru": -0.18}, {"As": -0.17}]}, "structure": {"cell": {"a": 4.211, "c": 20.565}, "sites": [["Ti", "3a", 0, 0, 0], ["Ti", "3a", 0, 0, 0.4889], ["Ru", "3a", 0, 0, 0.1227], ["Ru", "3a", 0, 0, 0.6173], ["Ru", "3a", 0, 0, 0.8719], ["As", "3a", 0, 0, 0.2523], ["As", "3a", 0, 0, 0.7403]], "relaxed_in": "r²SCAN", "starting_structure": "a calculated one from the Open Quantum Materials Database", "slab": {"atoms": 42, "thickness_A": 20.6, "surface_cell": {"a": 4.21, "b": 7.27, "gamma": 90.0}}}, "ground_state": {"method": "r²SCAN", "program": "dft", "energy_above_hull_meV_per_atom": 29, "magnetic_order": "none"}, "notes_on_the_results": {"notes": ["The slab has no gap, because its faces have states of their own or charge passes between them. Moments or a larger reconstruction could open a gap and lower the energy.", "In the slab's middle the Fermi level lies 0.2 eV under the crystal's gap. In a thick crystal, charge would pass between the face and the inside and bend the bands, so the ionisation energy and the affinity may be too low by about as much.", "The band edges in HSE06 rest on its gap for the crystal, of 0.89 eV. In our tests on eight semiconductors of Ru or Ir, HSE06's gaps were 0.3 eV wider than measured on average, and r²SCAN's were the nearer in six.", "HSE06 was run on a mesh that is coarse for a slab with no gap, so its band edges are less sure.", "The cut breaks 16.3 Ru–As (2.52 to 2.71 Å), 16.3 Ti–As (2.86 to 2.96 Å) and 9.8 Ti–Ru (2.52 to 2.64 Å) bonds per nm², besides 9.8 Ru–Ru (2.92 to 2.97 Å) contacts, for the two new faces together.", "Another cut of this face gives 2.09 J/m², as the mean of its two sides.", "The remaining notes are on the crystal's structure and ground state.", "At its size, the gap in r²SCAN is typically 20 to 40% too narrow, by our tests, and can be under half the real one."]}, "run_times": {"this_property": ["The learned potential PET-OMat, first guess at the structure, which DFT may not use (7 atoms): 12 s on 4 vCPUs (AMD EPYC).", "The learned potential PET-OMat, screening and relaxations of candidate slabs, 3 runs (at most 128 atoms): from 54 s (1 face) to 3.6 min (14 faces) on 16 vCPUs (AMD EPYC), summing to 5.5 min.", "r²SCAN single point, 13 runs: from 8 s (14 atoms, 25 k-points, cell with vacuum) to 2.1 min (7 atoms, 1,976 k-points) on 4 vCPUs (AMD EPYC), summing to 10 min.", "r²SCAN single point, 22 runs: from 20 s (21 atoms, 169 k-points, cell with vacuum) to 5.7 min (84 atoms, 56 k-points, cell with vacuum) on 16 vCPUs, summing to 48 min.", "r²SCAN relaxation in a fixed cell (14 atoms, 36 k-points, cell with vacuum, 6 steps): 23 s on 4 vCPUs (AMD EPYC).", "r²SCAN relaxation in a fixed cell, 14 runs (cell with vacuum): from 16 s (14 atoms, 81 k-points, 4 steps) to 6.8 min (84 atoms, 25 k-points, 6 steps) on 16 vCPUs, summing to 29 min.", "HSE06 single point with band energies (7 atoms, 196 k-points, bands at 2 k-points): 53 s on 16 vCPUs (AMD EPYC).", "r²SCAN single point with band energies (7 atoms, 196 k-points, bands at 1 k-point): 8 s on 4 vCPUs (AMD EPYC).", "HSE06 single point, 5 runs (cell with vacuum): from 26 s (14 atoms, 25 k-points) to 7.0 min (56 atoms, 9 k-points) on 16 vCPUs, summing to 18 min.", "Together these used 28 vCPU-hours.", "These runs were for 5 cuts of its faces together."]}}